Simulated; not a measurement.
{"formula": "Ba2Sr2Ca3", "space_group": "R-3m", "property": "electric field gradients and quadrupole couplings", "method": {"name": "r²SCAN", "program": "dft", "known_error": "In our tests on 74 crystals, 83 quadrupole couplings of various elements lay typically 10% from the measured ones, and within 25% four times in five, though small ones can be far off."}, "notes": ["The gradients are for atoms at rest. Vzz is the tensor's principal value of largest size. A coupling is the size of eQVzz/h, for the isotope's tabulated quadrupole moment Q (Stone, IAEA, INDC(NDS)-0833, 2021). A site's number counts its element's sites in the structure's order."], "caution": "Some of these results are doubtful; see the notes after them.", "values": {"sites": {"Ba": {"Vzz_1e21_V_per_m2": -1.2, "asymmetry": 0.0, "Vzz_axis": "along c", "isotope": "137Ba", "quadrupole_coupling_size_MHz": 6.87, "highest_NQR_line_MHz": 3.44}, "Sr": {"Vzz_1e21_V_per_m2": 1.93, "asymmetry": 0.0, "isotope": "87Sr", "quadrupole_coupling_size_MHz": 14.2, "highest_NQR_line_MHz": 2.37}, "Ca1": {"Vzz_1e21_V_per_m2": 0.85, "asymmetry": 0.0, "isotope": "43Ca", "quadrupole_coupling_size_MHz": 0.837, "highest_NQR_line_MHz": 0.179}, "Ca2": {"Vzz_1e21_V_per_m2": -0.4, "asymmetry": 0.0, "isotope": "43Ca", "quadrupole_coupling_size_MHz": 0.391, "highest_NQR_line_MHz": 0.084}}}, "structure": {"cell": {"a": 6.68, "c": 28.475}, "sites": [["Ba", "6c", 0, 0, 0.141], ["Sr", "6c", 0, 0, 0.2891], ["Ca", "3a", 0, 0, 0], ["Ca", "6c", 0, 0, 0.4299]], "relaxed_in": "r²SCAN", "starting_structure": "a calculated one from the Alexandria database"}, "ground_state": {"method": "r²SCAN", "program": "dft", "energy_above_hull_meV_per_atom": 41, "magnetic_order": "none"}, "notes_on_the_results": {"notes": ["At Sr, Ca1 and Ca2, a coarser mesh of k-points may change the gradient by up to a quarter, or by 0.04 × 10²¹ V/m² where it is small."]}, "run_times": {"this_property": ["r²SCAN single point with electric field gradients, 2 runs (7 atoms): 9 s (675 k-points) and 13 s (1,323 k-points) on 16 vCPUs (AMD EPYC)."]}}